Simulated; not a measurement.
{"formula": "SrMg6Cu2", "space_group": "P4/mmm", "property": "electric field gradients and quadrupole couplings", "method": {"name": "r²SCAN", "program": "dft", "known_error": "In our tests on 74 crystals, 83 quadrupole couplings of various elements lay typically 10% from the measured ones, and within 25% four times in five, though small ones can be far off."}, "notes": ["The gradients are for atoms at rest. Vzz is the tensor's principal value of largest size. A coupling is the size of eQVzz/h, for the isotope's tabulated quadrupole moment Q (Stone, IAEA, INDC(NDS)-0833, 2021). A site's number counts its element's sites in the structure's order."], "caution": "Some of these results are doubtful; see the notes after them.", "values": {"sites": {"Sr": {"Vzz_1e21_V_per_m2": 2.93, "asymmetry": 0.0, "isotope": "87Sr", "quadrupole_coupling_size_MHz": 21.6, "highest_NQR_line_MHz": 3.61}, "Mg1": {"Vzz_1e21_V_per_m2": 0.0}, "Mg2": {"Vzz_1e21_V_per_m2": 0.21, "asymmetry": 0.0, "isotope": "25Mg", "quadrupole_coupling_size_MHz": 1.01, "highest_NQR_line_MHz": 0.302}, "Mg3": {"Vzz_1e21_V_per_m2": -0.57, "asymmetry": 0.73, "isotope": "25Mg", "quadrupole_coupling_size_MHz": 2.72, "highest_NQR_line_MHz": 0.754}, "Cu": {"Vzz_1e21_V_per_m2": -1.78, "asymmetry": 0.0, "Vzz_axis": "along c (towards a neighbouring Cu)", "isotope": "63Cu", "quadrupole_coupling_size_MHz": 9.48, "highest_NQR_line_MHz": 4.74}}}, "structure": {"cell": {"a": 4.433, "c": 10.202}, "sites": [["Sr", "1a", 0, 0, 0], ["Mg", "1b", 0, 0, 0.5], ["Mg", "1d", 0.5, 0.5, 0.5], ["Mg", "4i", 0, 0.5, 0.277], ["Cu", "2h", 0.5, 0.5, 0.1203]], "relaxed_in": "r²SCAN", "starting_structure": "a calculated one from the Alexandria database"}, "ground_state": {"method": "r²SCAN", "program": "dft", "energy_above_hull_meV_per_atom": 72, "magnetic_order": "none"}, "notes_on_the_results": {"notes": ["By Löwdin's projections, Cu's d orbitals hold 9.83 electrons, and dxy + dx²−y² − (dxz + dyz)/2 − dz² is +0.01, with z along the axis of Vzz. These counts move charge from anions to cations, so they compare only between sites with like neighbours, and to about 0.03 electron. A positive imbalance makes Vzz more positive, but uneven p orbitals, which aren't counted, often outweigh it.", "At Mg1, Vzz is under 0.005 in size, and is counted as zero.", "At Sr, Mg2 and Mg3, a coarser mesh of k-points may change the gradient by up to a quarter, or by 0.04 × 10²¹ V/m² where it is small."]}, "run_times": {"this_property": ["r²SCAN single point with electric field gradients (9 atoms, 1,960 k-points): 12 s on 16 vCPUs (AMD EPYC).", "r²SCAN single point with electric field gradients (9 atoms, 968 k-points): 30 s on 4 vCPUs (AMD EPYC).", "r²SCAN single point (9 atoms, 432 k-points): 20 s on 4 vCPUs (AMD EPYC).", "Together these used 6.5 vCPU-minutes."]}}